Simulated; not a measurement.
{"formula": "YNi2Pt3", "space_group": "P6/mmm", "property": "orbital make-up of the electronic states", "method": {"name": "r²SCAN, with Löwdin's projections of the states", "program": "our DFT code", "known_error": "In our tests on 61 crystals, our DFT code and VASP agreed within 0.05 eV on a centre and 1 point on a share nine times in ten, but another choice of orbitals often changes a share by 10 to 60% of itself, and typically moves a centre by 0.1 eV, or by 0.3 for an early metal's d and 0.7 for a metal's p."}, "notes": ["Our DFT code projects the states on free atoms' orbitals, made orthogonal by Löwdin's method, and our own script averages over energy, so counts and shares are approximate.", "A shell's centre is the mean energy of the middle 80% of its filled states, over all its element's atoms, and its marks are the means around their 10% and 90% points. Its count includes its share of the bonds, so a formally empty shell has one too.", "Energies are from the Fermi level, and states are counted down to −12 eV, or −17 for Y 4d. A shell may have gaps between its marks, so its centre is a mean and needn't be a level. Weight in a distant band can pull a mark far out, and the centre too.", "Densities of states are of both spins, and are converged to about 5%, except beside narrow peaks and in dips. Those at the Fermi level are averaged over about 0.1 eV, so beside a steep edge they take in its tail.", "The rest of the states lies in shells that aren't named, such as most elements' outer s, or in no orbital, as between the atoms. Most metals' empty p shells aren't projected on, so their neighbours' counts and shares take in part of that weight.", "The d shell of Y is wide enough to take in part of the neighbours' states, so its weight in the filled states and at the Fermi level can be too high.", "These states are calculated without spin–orbit coupling, which would split Pt 5d."], "caution": "The crystal's structure or ground state is in some doubt; see the notes after the results.", "structure": {"cell": {"a": 5.272, "c": 4.037}, "sites": [["Y", "1a", 0, 0, 0], ["Ni", "2c", "1/3", "2/3", 0], ["Pt", "3g", 0.5, 0, 0.5]], "relaxed_in": "r²SCAN", "starting_structure": "a calculated one from the Open Quantum Materials Database"}, "values": {"filled_shells": {"Y 4d": {"electrons_per_atom": 2.0, "centre_eV": -3.12, "lower_mark_eV": -5.9, "upper_mark_eV": -0.8}, "Ni 3d": {"electrons_per_atom": 8.8, "centre_eV": -1.61, "lower_mark_eV": -4.0, "upper_mark_eV": -0.6}, "Pt 5d": {"electrons_per_atom": 9.0, "centre_eV": -3.86, "lower_mark_eV": -6.0, "upper_mark_eV": -1.2}}, "states_at_the_fermi_level_per_eV_per_atom": 0.83, "mean_states_per_eV_per_atom_in_ranges_from_the_fermi_level": {"−1.5 to 0 eV": 1.62, "−0.3 to 0 eV": 0.75, "0 to 0.3 eV": 0.85, "0 to 1.5 eV": 0.53}, "shares_at_the_fermi_level_percent": {"Ni 3d": 41, "Pt 5d": 39, "Y 4d": 6, "the rest": 14}, "states_at_the_fermi_level_per_eV_per_atom_of_its_element": {"Y 4d": 0.31, "Ni 3d": 1.03, "Pt 5d": 0.65}}, "ground_state": {"method": "r²SCAN", "program": "our DFT code", "energy_above_hull_meV_per_atom": 65, "magnetic_order": "none", "kind_of_order_is_decided_in_this_method": false}, "notes_on_the_results": {"notes": ["Within 1.5 eV of the Fermi level the density of states, per eV and atom and averaged over about 0.1 eV, is highest (2.99) at −1.00 eV. It stays above half of that from −1.53 to −0.73 eV, which reaches beyond those 1.5 eV. Within 1.5 eV of the Fermi level it is lowest (0.30) at +0.70 eV.", "The remaining notes are on the crystal's structure and ground state.", "The magnetic order is undecided, since the lowest states are too close to rank with confidence."]}, "run_times": {"this_property": ["Our DFT code, r²SCAN single point with density of states (6 atoms, 576 k-points, 3,600-point k-mesh for the density of states): 28 s on 4 vCPUs (AMD EPYC)."]}}